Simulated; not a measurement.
{"material": "amorphous B₀.₈Hf₀.₂O₁.₆ on monolayer MoTe₂", "family": "amorphous insulators on monolayer channels", "design": {"channel": "MoTe2", "host": "B", "guest": "Hf", "share": 0.2, "nitrogen": 0}, "what": "one cell of amorphous B₀.₈Hf₀.₂O₁.₆", "formula": "Hf9B36O72", "method": "Quenched from the melt with the learned potential PET-MAD, which also gave the vibrations, and relaxed with its cell in r²SCAN (our DFT code). The gap with vibrations is from one snapshot, so its difference from the gap at rest is noisy. A gap is at Γ. It passes over one filled level for every 20 anions, and up to as many empty ones that are spread over fewer than ten atoms. The optical permittivity is from r²SCAN in VASP.", "check_against_measurements": {"summary": "This method failed its check, against 20 barriers for holes by photoemission on MoS₂ and WS₂ of one or more layers. A change of insulator was 1.31 eV off (root mean square), where 0.5 was allowed and predicting no change gives 1.28. The values were 1.0 eV off, and the worst, one each of TiO₂ and ZnO, 2.5 eV. Three changes of channel on silica were 0.95 eV off, against 0.57. Six conduction edges by internal photoemission were from 0.4 eV too low to 1.4 eV too high. These figures are from before hydrogen was tethered to the anions in the melt. The channel's gap, which the barrier for electrons subtracts, is unchecked, as are the density, the permittivity and the bonds.", "properties": {}}, "caveats": ["By our own rule, a cell is partly crystallised if its cations' strongest Bragg peak is over half a perfect crystal's. Glassy ones have 0.15 to 0.4 of it, and some lie between.", "The hybrid's gaps of these glasses can miss those of real films by about 2 eV either way. Silica's is 9.9 eV against a measured 8.9 (Afanas'ev and Stesmans, 2000)."], "quench_ps": 14.1, "partly_crystallised": false, "density_g_cm3": 2.98, "optical_permittivity_zz": 2.316, "gap_ev": {"r2scan": 5.8, "hse06": 6.955, "dielectric_dependent_pbe0": 9.306, "dielectric_dependent_pbe0_with_vibrations": 8.934}, "cations": {"B": {"anions_around": 3.0, "median_bond_angstrom": 1.364}, "Hf": {"anions_around": 5.889, "median_bond_angstrom": 2.097}}, "largest_force_left_ev_angstrom": 0.026, "structure_from_learned_potential": {"lattice_angstrom": [[12.109, 0.0, 0.0], [0.0, 12.109, 0.0], [0.0, 0.0, 12.109]], "sites_fractional": [["O", 0.8453, 0.826, 0.7859], ["O", 0.4687, 0.0916, 0.7037], ["O", 0.7288, 0.8796, 0.5408], ["O", 0.0192, 0.4049, 0.6796], ["B", 0.0889, 0.1526, 0.854], ["B", 0.7387, 0.1839, 0.7317], ["B", 0.2971, 0.1221, 0.5347], ["B", 0.2488, 0.2007, 0.2068], ["O", 0.2615, 0.5572, 0.468], ["O", 0.8613, 0.5573, 0.4625], ["O", 0.4632, 0.2348, 0.4021], ["B", 0.5296, 0.1411, 0.7834], ["Hf", 0.9693, 0.9091, 0.8588], ["O", 0.0653, 0.516, 0.4422], ["B", 0.8388, 0.3222, 0.0636], ["B", 0.8289, 0.1782, 0.909], ["B", 0.8257, 0.7357, 0.7237], ["O", 0.8151, 0.7172, 0.3758], ["O", 0.7209, 0.6908, 0.7173], ["B", 0.8758, 0.2454, 0.2638], ["O", 0.2215, 0.1155, 0.618], ["B", 0.167, 0.5622, 0.4116], ["O", 0.5384, 0.9944, 0.1864], ["B", 0.7829, 0.7185, 0.1169], ["O", 0.6731, 0.617, 0.475], ["O", 0.1919, 0.852, 0.5111], ["B", 0.5235, 0.3119, 0.4556], ["Hf", 0.5191, 0.5771, 0.4486], ["O", 0.1501, 0.6284, 0.3201], ["O", 0.8815, 0.9515, 0.327], ["O", 0.3896, 0.648, 0.1473], ["O", 0.3888, 0.8249, 0.5028], ["O", 0.7659, 0.6174, 0.0874], ["B", 0.2902, 0.3808, 0.7798], ["O", 0.9722, 0.8542, 0.0079], ["O", 0.8003, 0.8149, 0.144], ["O", 0.8312, 0.1774, 0.796], ["O", 0.0135, 0.7456, 0.4552], ["O", 0.3068, 0.8191, 0.3235], ["B", 0.8615, 0.3287, 0.4368], ["B", 0.5053, 0.9019, 0.2407], ["B", 0.1383, 0.1824, 0.6542], ["O", 0.4806, 0.9044, 0.3509], ["Hf", 0.1477, 0.8023, 0.3508], ["O", 0.107, 0.9478, 0.2891], ["O", 0.5865, 0.2746, 0.5444], ["O", 0.6408, 0.1576, 0.7785], ["O", 0.6798, 0.088, 0.095], ["B", 0.6318, 0.9017, 0.593], ["O", 0.0139, 0.7602, 0.2403], ["B", 0.3552, 0.2274, 0.3725], ["B", 0.0039, 0.3238, 0.6034], ["Hf", 0.0771, 0.7875, 0.6304], ["O", 0.9025, 0.3331, 0.332], ["O", 0.8644, 0.2577, 0.1512], ["O", 0.8644, 0.1468, 0.313], ["O", 0.2255, 0.0946, 0.2396], ["O", 0.7529, 0.3049, 0.4517], ["B", 0.7763, 0.6311, 0.4407], ["B", 0.6977, 0.2659, 0.5429], ["O", 0.8269, 0.0793, 0.965], ["B", 0.203, 0.2164, 0.01], ["O", 0.2787, 0.1924, 0.4483], ["B", 0.2996, 0.5399, 0.8958], ["O", 0.8135, 0.4325, 0.0682], ["O", 0.5395, 0.6851, 0.7875], ["O", 0.5722, 0.9936, 0.5663], ["O", 0.4458, 0.5975, 0.5867], ["B", 0.4783, 0.0455, 0.6013], ["O", 0.1999, 0.2484, 0.1181], ["O", 0.8558, 0.0308, 0.1523], ["O", 0.3644, 0.5961, 0.8144], ["B", 0.64, 0.0402, 0.1924], ["B", 0.3913, 0.85, 0.3911], ["O", 0.9111, 0.6817, 0.6649], ["O", 0.4575, 0.6833, 0.9643], ["B", 0.6186, 0.7386, 0.7259], ["O", 0.2743, 0.7565, 0.6516], ["O", 0.4815, 0.662, 0.3163], ["O", 0.9245, 0.359, 0.5271], ["O", 0.0894, 0.0144, 0.1145], ["O", 0.9034, 0.5435, 0.2064], ["B", 0.8217, 0.0434, 0.2756], ["B", 0.3726, 0.2167, 0.8798], ["Hf", 0.2912, 0.5824, 0.6305], ["B", 0.787, 0.0695, 0.0711], ["B", 0.4555, 0.707, 0.2177], ["B", 0.8321, 0.5258, 0.1247], ["O", 0.4954, 0.8067, 0.181], ["O", 0.3058, 0.194, 0.9662], ["O", 0.9676, 0.9035, 0.5854], ["Hf", 0.9783, 0.5374, 0.5913], ["B", 0.3791, 0.6435, 0.0374], ["O", 0.1312, 0.2047, 0.7637], ["O", 0.3887, 0.0551, 0.533], ["B", 0.1438, 0.0239, 0.2099], ["O", 0.8303, 0.2783, 0.9601], ["O", 0.2577, 0.44, 0.8743], ["O", 0.4762, 0.1719, 0.8777], ["O", 0.7566, 0.2189, 0.6261], ["O", 0.5202, 0.419, 0.4261], ["B", 0.2912, 0.8139, 0.5573], ["Hf", 0.8698, 0.8612, 0.4638], ["O", 0.2903, 0.5855, 0.9972], ["O", 0.0297, 0.0594, 0.8459], ["O", 0.0632, 0.2311, 0.584], ["Hf", 0.9696, 0.6234, 0.3329], ["O", 0.7046, 0.0319, 0.283], ["O", 0.1073, 0.2036, 0.9543], ["B", 0.4557, 0.66, 0.8536], ["Hf", 0.9709, 0.902, 0.1615], ["O", 0.3459, 0.285, 0.7931], ["O", 0.1147, 0.6178, 0.6334], ["O", 0.2766, 0.4276, 0.6804], ["O", 0.0843, 0.8294, 0.7843], ["O", 0.5887, 0.834, 0.6748], ["O", 0.3226, 0.2582, 0.2694]]}, "structure_after_r2scan": {"lattice_angstrom": [[11.567, 0.472, -0.294], [0.472, 12.496, 0.16], [-0.294, 0.16, 12.165]], "sites_fractional": [["O", 0.8466, 0.7932, 0.7741], ["O", 0.4788, 0.1051, 0.6922], ["O", 0.7247, 0.8479, 0.5364], ["O", 0.0709, 0.4018, 0.6744], ["B", 0.0475, 0.1072, 0.8371], ["B", 0.7194, 0.2247, 0.7569], ["B", 0.3012, 0.126, 0.5168], ["B", 0.2111, 0.1949, 0.1801], ["O", 0.3165, 0.5672, 0.4665], ["O", 0.8971, 0.5589, 0.4492], ["O", 0.4304, 0.2638, 0.3715], ["B", 0.5148, 0.1543, 0.7833], ["Hf", 0.9626, 0.8795, 0.846], ["O", 0.1142, 0.5221, 0.4361], ["B", 0.8084, 0.3487, 0.1087], ["B", 0.8087, 0.2391, 0.941], ["B", 0.8391, 0.7086, 0.7078], ["O", 0.8217, 0.7141, 0.3646], ["O", 0.7354, 0.663, 0.6948], ["B", 0.8659, 0.2394, 0.2905], ["O", 0.2363, 0.1038, 0.6037], ["B", 0.2122, 0.5753, 0.4106], ["O", 0.5321, 0.9923, 0.1795], ["B", 0.7558, 0.7357, 0.1487], ["O", 0.691, 0.5902, 0.4403], ["O", 0.201, 0.8549, 0.5128], ["B", 0.5082, 0.3139, 0.4346], ["Hf", 0.5242, 0.5702, 0.4405], ["O", 0.1835, 0.6487, 0.3252], ["O", 0.8774, 0.9477, 0.3328], ["O", 0.3972, 0.6572, 0.1452], ["O", 0.4088, 0.8319, 0.5031], ["O", 0.7313, 0.6367, 0.1432], ["B", 0.2947, 0.3827, 0.7697], ["O", 0.9529, 0.8466, 0.0009], ["O", 0.7826, 0.8294, 0.147], ["O", 0.8071, 0.2493, 0.8284], ["O", 0.0278, 0.7462, 0.4515], ["O", 0.3135, 0.8384, 0.3247], ["B", 0.866, 0.3284, 0.4586], ["B", 0.5105, 0.902, 0.237], ["B", 0.1436, 0.1452, 0.6575], ["O", 0.4984, 0.9025, 0.3487], ["Hf", 0.152, 0.8183, 0.3499], ["O", 0.0985, 0.9558, 0.2732], ["O", 0.5729, 0.258, 0.5198], ["O", 0.6204, 0.1941, 0.7997], ["O", 0.6556, 0.1147, 0.1102], ["B", 0.6343, 0.8809, 0.5969], ["O", 0.0202, 0.7691, 0.2358], ["B", 0.3211, 0.2367, 0.3499], ["B", 0.0253, 0.323, 0.6151], ["Hf", 0.0961, 0.778, 0.6303], ["O", 0.9102, 0.316, 0.3581], ["O", 0.8346, 0.2649, 0.1815], ["O", 0.8593, 0.1402, 0.3322], ["O", 0.216, 0.0881, 0.2101], ["O", 0.7534, 0.3091, 0.4694], ["B", 0.7945, 0.6221, 0.4217], ["B", 0.6867, 0.2688, 0.5482], ["O", 0.8065, 0.1413, 0.9908], ["B", 0.1533, 0.1959, 0.9845], ["O", 0.2587, 0.1926, 0.4307], ["B", 0.3285, 0.5313, 0.894], ["O", 0.7699, 0.45, 0.139], ["O", 0.5701, 0.6741, 0.801], ["O", 0.5855, 0.9829, 0.5821], ["O", 0.4971, 0.5959, 0.594], ["B", 0.4924, 0.0526, 0.5968], ["O", 0.1456, 0.2341, 0.089], ["O", 0.846, 0.0436, 0.161], ["O", 0.3945, 0.5877, 0.8181], ["B", 0.6249, 0.0507, 0.1978], ["B", 0.407, 0.8576, 0.3912], ["O", 0.9359, 0.6649, 0.6542], ["O", 0.4821, 0.6725, 0.9709], ["B", 0.6322, 0.7174, 0.7201], ["O", 0.304, 0.7541, 0.6491], ["O", 0.4849, 0.6751, 0.319], ["O", 0.9327, 0.3678, 0.545], ["O", 0.0834, 0.9954, 0.0891], ["O", 0.918, 0.5583, 0.205], ["B", 0.8154, 0.0457, 0.2867], ["B", 0.3283, 0.2039, 0.8656], ["Hf", 0.3386, 0.5849, 0.637], ["B", 0.7695, 0.1058, 0.088], ["B", 0.4614, 0.7156, 0.2166], ["B", 0.8118, 0.5439, 0.1629], ["O", 0.4996, 0.8106, 0.1784], ["O", 0.2631, 0.1752, 0.9488], ["O", 0.9655, 0.8867, 0.5896], ["Hf", 0.0188, 0.5321, 0.5813], ["B", 0.4003, 0.6359, 0.0384], ["O", 0.1298, 0.1044, 0.759], ["O", 0.4092, 0.073, 0.5132], ["B", 0.1365, 0.0165, 0.1854], ["O", 0.8096, 0.3324, 0.9986], ["O", 0.2784, 0.4427, 0.8649], ["O", 0.4413, 0.1649, 0.8679], ["O", 0.7383, 0.2386, 0.6478], ["O", 0.5221, 0.4186, 0.4141], ["B", 0.3109, 0.8163, 0.5567], ["Hf", 0.8686, 0.8495, 0.4601], ["O", 0.322, 0.5679, 0.997], ["O", 0.9657, 0.0363, 0.8319], ["O", 0.0618, 0.2196, 0.6084], ["Hf", 0.9974, 0.6316, 0.3264], ["O", 0.6928, 0.0403, 0.2914], ["O", 0.0554, 0.1772, 0.923], ["B", 0.4846, 0.6494, 0.8623], ["Hf", 0.957, 0.9033, 0.1485], ["O", 0.2875, 0.2751, 0.7807], ["O", 0.1534, 0.6138, 0.6271], ["O", 0.3241, 0.4321, 0.6772], ["O", 0.1001, 0.8109, 0.7861], ["O", 0.5922, 0.8152, 0.6765], ["O", 0.2705, 0.2599, 0.2466]]}, "run_times": ["r²SCAN and HSE06 on the channel in our DFT code, 2 runs (3 to 12 atoms): 17 to 235 s each on 16 vCPUs (AMD EPYC, Intel Xeon).", "melt, quench and vibrations of the glass with PET-MAD, 6 runs (117 atoms): 2,475 to 3,810 s each on 4 vCPUs (AMD EPYC).", "r²SCAN relaxation of the glass in our DFT code, 6 runs (117 atoms): 193 to 796 s each on 16 vCPUs (AMD EPYC).", "levels of the glass in our DFT code, once with HSE06 and twice with dielectric-dependent PBE0, 6 runs (117 atoms): 282 to 565 s each on 16 vCPUs (AMD EPYC, Intel Xeon).", "melt and quench of the film with PET-MAD, 16 runs (181 atoms): 1,785 to 5,230 s each on 4 vCPUs (AMD EPYC, Intel Xeon).", "relaxation of the sheet on the film with PET-MAD and D3, 16 runs (217 atoms): 656 to 1,534 s each on 4 vCPUs (AMD EPYC).", "r²SCAN+rVV10 relaxation of the stack in our DFT code, 16 runs (217 atoms): 129 to 228 s each on 16 vCPUs (AMD EPYC, Intel Xeon)."]}